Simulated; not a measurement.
{"series": "A molecule breaks one of a surface atom's bonds (the etchant: HX; the proton's relay: none; the surface: β-Si₃N₄(0001) with 6.0 X and 6.0 NH per nm²; the site: 1; the bond: to *N (a back bond); the atom's end groups: X₂; the atom's bonds to the solid: 2; the earlier steps: 1 × HX)", "what_changes": "the halogen X", "about": "These values are gathered from the members' own records, and the series may have further members that aren't given here. A pair of members is compared in the methods that have both. The methods disagree on it if two put it in opposite orders, each by more than any stated margin, and it's otherwise too close to tell if one is within that margin. Signs are counted likewise. A percentage is null where the mean size is within the margin. Agreement between methods doesn't show that they're right.", "quantities": [{"quantity": "the saddle's energy from the gas, in eV"}, {"quantity": "the adsorption energy, in eV", "methods_and_checks": ["Plane-wave PAW DFT on slabs in VASP 6.6.1, with no zero-point terms. A learned potential proposed the structures, r²SCAN+rVV10 converged them, and any other method is a single point on those. Where 17 saddles from the same search were set against experiments, mostly for small molecules on silicon and metals, r²SCAN+rVV10's energy from the gas was off by 0.38 eV on average (70% of their mean size), and too low in 16. Against seven measured activation energies of eliminations from silanes, halodisilanes and germanes in the gas, r²SCAN+rVV10 with zero-point terms was off by 0.18 eV on average (8%), and missed our mark on the changes between like reactions (0.28 eV off, or about 100% of their mean size). On those molecules ωB97M-V (7%) and CCSD(T) (5%) met our marks. The highest step of one atom's removal didn't predict the measured activation energies of eight whole etches of Si and SiO₂, and missed our mark. Three of those, all by halogens or their atoms, had a stage for which no path to a stable product was found, and the other five were off by 0.8 eV on average (about 80%). These checks, and any counts of repeated searches, are from calculations in our DFT code, another code. The quickest 26 of 28 steps that were searched afresh in both codes had the same sort of outcome, though in one a search found only a part of the path. Their r²SCAN+rVV10 barriers and other energies differed by a mean 0.018 eV (under 2%), and by at most 0.05 eV but for two reaction energies (0.13 and 0.28 eV), whose searches probably found different products. The other 2 weren't compared. RPBE has no dispersion term, so can put a state that dispersion binds, as it does a large adsorbed molecule, far too high. The methods' agreement is therefore also counted without it. A value “on a cluster” is a hybrid's on the slab, corrected to the named method on a cluster that is cut from it, and so isn't independent of that hybrid's."], "agreement": {"margin": 0.03, "all methods but CCSD(T) on a cluster and RPBE and ωB97M-V on a cluster": {"on_each_pair's_order": {"agree": 1, "disagree": 0}}, "all methods": {"on_each_pair's_order": {"agree": 1, "disagree": 0}}, "HSE06-D3(BJ) against r²SCAN+rVV10": {"on_each_pair's_order": {"agree": 1, "disagree": 0}, "mean_difference": 0.045, "mean_absolute_difference_as_percent_of_the_mean_size": 23.6}, "rev-vdW-DF2 against r²SCAN+rVV10": {"on_each_pair's_order": {"agree": 1, "disagree": 0}, "mean_difference": 0.05, "mean_absolute_difference_as_percent_of_the_mean_size": 18.2}, "RPBE against r²SCAN+rVV10": {"on_each_pair's_order": {"agree": 1, "disagree": 0}, "mean_difference": 0.27, "mean_absolute_difference_as_percent_of_the_mean_size": 98.2}, "ωB97M-V on a cluster against r²SCAN+rVV10": {"on_each_pair's_order": {"agree": 1, "disagree": 0}, "mean_difference": 0.05, "mean_absolute_difference_as_percent_of_the_mean_size": 21.8}}}, {"quantity": "the reaction energy, in eV", "methods_and_checks": ["Plane-wave PAW DFT on slabs in VASP 6.6.1, with no zero-point terms. A learned potential proposed the structures, r²SCAN+rVV10 converged them, and any other method is a single point on those. Where 17 saddles from the same search were set against experiments, mostly for small molecules on silicon and metals, r²SCAN+rVV10's energy from the gas was off by 0.38 eV on average (70% of their mean size), and too low in 16. Against seven measured activation energies of eliminations from silanes, halodisilanes and germanes in the gas, r²SCAN+rVV10 with zero-point terms was off by 0.18 eV on average (8%), and missed our mark on the changes between like reactions (0.28 eV off, or about 100% of their mean size). On those molecules ωB97M-V (7%) and CCSD(T) (5%) met our marks. The highest step of one atom's removal didn't predict the measured activation energies of eight whole etches of Si and SiO₂, and missed our mark. Three of those, all by halogens or their atoms, had a stage for which no path to a stable product was found, and the other five were off by 0.8 eV on average (about 80%). These checks, and any counts of repeated searches, are from calculations in our DFT code, another code. The quickest 26 of 28 steps that were searched afresh in both codes had the same sort of outcome, though in one a search found only a part of the path. Their r²SCAN+rVV10 barriers and other energies differed by a mean 0.018 eV (under 2%), and by at most 0.05 eV but for two reaction energies (0.13 and 0.28 eV), whose searches probably found different products. The other 2 weren't compared. RPBE has no dispersion term, so can put a state that dispersion binds, as it does a large adsorbed molecule, far too high. The methods' agreement is therefore also counted without it. A value “on a cluster” is a hybrid's on the slab, corrected to the named method on a cluster that is cut from it, and so isn't independent of that hybrid's."], "agreement": {"margin": 0.03, "all methods but CCSD(T) on a cluster and RPBE and ωB97M-V on a cluster": {"on_each_pair's_order": {"agree": 1, "disagree": 0}}, "all methods": {"on_each_pair's_order": {"agree": 1, "disagree": 0}}, "HSE06-D3(BJ) against r²SCAN+rVV10": {"on_each_pair's_order": {"agree": 1, "disagree": 0}, "mean_difference": 0.215, "mean_absolute_difference_as_percent_of_the_mean_size": 13.7}, "rev-vdW-DF2 against r²SCAN+rVV10": {"on_each_pair's_order": {"agree": 1, "disagree": 0}, "mean_difference": 0.18, "mean_absolute_difference_as_percent_of_the_mean_size": 11.5}, "RPBE against r²SCAN+rVV10": {"on_each_pair's_order": {"agree": 1, "disagree": 0}, "mean_difference": 0.085, "mean_absolute_difference_as_percent_of_the_mean_size": 5.4}, "ωB97M-V on a cluster against r²SCAN+rVV10": {"on_each_pair's_order": {"agree": 1, "disagree": 0}, "mean_difference": 0.165, "mean_absolute_difference_as_percent_of_the_mean_size": 10.5}}}]}